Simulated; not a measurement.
{"formula": "MnNiIr6", "space_group": "P4/mmm", "property": "relaxed structure and formation energy", "method": {"name": "r²SCAN", "program": "our DFT code", "known_error": "On magnetic metals in our tests, it missed measured formation enthalpies by 0.08 eV per atom and volumes by 2% on average. Its competing phases and elements may have used any of our builds. Put on one zero, their energies agreed within 0.13 meV per atom in nine of ten, but about one magnetic run in fifty ended in another state."}, "notes": ["A learned potential took the relaxation's first steps, and DFT finished it. No distortion of lower symmetry was looked for, except any that an order of spins or orbitals brings, so the crystal may be unstable against one.", "The values with spin–orbit coupling rest on a further run, with no atom moved and the spins started along c. All the others leave it out. In our tests on six compounds, our DFT code and VASP differed by 0.01 eV per atom on average in the coupling's effect on the formation energy.", "The hull is built from a list of measured and predicted phases of these elements, in the same method. Most of those were relaxed by a learned potential and then loosely by DFT, which in a few left the potential's cell as it was.", "In our tests the cohesive energies of 22 transition metals missed by 0.4 eV per atom on average, and a compound carries its elements' errors in proportion.", "The states at the Fermi level are averaged over about 0.1 eV.", "A label such as Ir1 counts that element's sites, in the structure's order.", "The formation energy is relative to antiferromagnetic δ-Mn (lower in r²SCAN than its usual form), ferromagnetic fcc Ni and fcc Ir.", "Our list of phases has no other structure of this formula, so none was compared.", "r²SCAN can give a metal moments that are too large, or that the real one lacks, and can choose the wrong order."], "values": {"formation_energy_eV_per_atom": -0.078, "energy_above_hull_meV_per_atom": 62, "cohesive_energy_eV_per_atom": 6.41, "band_gap_eV": 0.0, "states_at_fermi_level_per_eV_per_atom": 0.87, "unenhanced_sommerfeld_coefficient_mJ_per_K2_per_mol_of_atoms": 2.04, "density_g_per_cm3": 19.19, "volume_Å3_per_atom": 13.71, "magnetic_order": "ferrimagnetic", "kind_of_order_is_decided_in_this_method": true, "net_moment_μB_per_formula_unit": 0.01, "formation_energy_with_spin_orbit_eV_per_atom": -0.089, "band_gap_with_spin_orbit_eV": 0.0, "states_at_fermi_level_with_spin_orbit_per_eV_per_atom": 0.85, "dimensions_of_bonding": 3, "is_polar": false, "nearest_neighbours_Å": {"Ir–Ir": 2.67, "Ni–Ir": 2.67, "Mn–Ir": 2.69}, "neighbours": {"Mn": "12 Ir (4 at 2.69 and 8 at 2.70 Å) [cuboctahedron]", "Ni": "12 Ir (8 at 2.67 and 4 at 2.69 Å) [cuboctahedron]", "Ir1": "8 Ir at 2.68 Å, 2 Mn at 2.69 Å and 2 Ni at 2.69 Å [cuboctahedron]", "Ir2": "8 Ir (2 at 2.67, 4 at 2.68 and 2 at 2.71 Å), 2 Ni at 2.67 Å and 2 Mn at 2.70 Å [cuboctahedron]"}, "shortest_distances_of_other_pairs_Å": {"Mn–Mn": 3.79, "Ni–Ni": 3.79, "Mn–Ni": 3.8}, "lowest_mixture_of_other_formulas": [{"formula": "MnIr7", "space_group": "Fm-3m", "share_of_atoms": 0.667, "formation_energy_eV_per_atom": -0.144, "structure_is_from": "Alexandria"}, {"formula": "NiIr", "space_group": "I4_1/amd", "share_of_atoms": 0.25, "formation_energy_eV_per_atom": -0.021, "structure_is_from": "Alexandria"}, {"formula": "MnIr", "space_group": "P4/mmm", "share_of_atoms": 0.083, "formation_energy_eV_per_atom": -0.471, "structure_is_by_analogy": true}], "energy_above_that_mixture_meV_per_atom": 62}, "structure": {"cell": {"a": 5.38, "c": 3.788}, "sites": [["Mn", "1a", 0, 0, 0], ["Ni", "1c", 0.5, 0.5, 0], ["Ir", "2f", 0, 0.5, 0], ["Ir", "4k", 0.2521, 0.2521, 0.5]], "relaxed_in": "r²SCAN", "before_relaxation": {"source": "a calculated one from the Alexandria database", "space_group": "P4/mmm", "cell": {"a": 5.397, "c": 3.798}, "sites": [["Mn", "1a", 0, 0, 0], ["Ni", "1c", 0.5, 0.5, 0], ["Ir", "2f", 0, 0.5, 0], ["Ir", "4k", 0.2482, 0.2482, 0.5]]}}, "run_times": {"relaxation_and_ground_state": ["The learned potential PET-OMat, first guess at the structure, which DFT may not use (8 atoms): 12 s on 4 vCPUs (AMD EPYC).", "Our DFT code, r²SCAN single point, 2 runs (8 atoms, spin-polarised): 2.7 min (72 k-points) and 5.7 min (400 k-points, light settings) on 4 vCPUs (Intel Xeon).", "Our DFT code, r²SCAN relaxation, 3 runs (spin-polarised): from 10 s (8 atoms, 350 k-points, 5 steps) to 22 s (16 atoms, 392 k-points, 4 steps) on 16 vCPUs, summing to 50 s.", "Our DFT code, r²SCAN single point, 6 runs (spin-polarised): from 28 s (8 atoms, 400 k-points, light settings) to 87 s (16 atoms, 6×6×6 k-mesh, light settings) on 4 vCPUs (Intel Xeon), summing to 5.2 min.", "Our DFT code, r²SCAN single point, 4 runs (spin-polarised): from 17 s (16 atoms, 392 k-points) to 22 s (32 atoms, 100 k-points, light settings) on 16 vCPUs, summing to 79 s.", "Our DFT code, r²SCAN single point with band energies (8 atoms, 784 k-points, bands at 184 k-points, spin-polarised): 15 s on 16 vCPUs (AMD EPYC).", "Our DFT code, r²SCAN single point with density of states (8 atoms, 250 k-points, 2,000-point k-mesh for the density of states, spin-polarised): 12 s on 16 vCPUs (AMD EPYC).", "Our DFT code, r²SCAN+SOC single point with density of states (8 atoms, 250 k-points, 2,000-point k-mesh for the density of states): 30 s on 16 vCPUs (AMD EPYC).", "Together these used 1.7 vCPU-hours."]}}